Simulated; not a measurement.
{"formula": "Ca2Ir5Si4", "space_group": "Fmmm", "property": "relaxed structure and formation energy", "method": {"name": "r²SCAN", "program": "our DFT code", "known_error": "On alloys and other crystals with few anions or none in our tests, it missed measured formation enthalpies by 0.05 eV per atom and volumes by 1.5% on average. Its competing phases and elements may have used any of our builds. Put on one zero, their energies agreed within 0.13 meV per atom in nine of ten, but about one magnetic run in fifty ended in another state."}, "notes": ["A learned potential took the relaxation's first steps, and DFT finished it. No distortion of lower symmetry was looked for, except any that an order of spins or orbitals brings, so the crystal may be unstable against one.", "The values with spin–orbit coupling rest on a further run, with no atom moved. All the others leave it out. In our tests on six compounds, our DFT code and VASP differed by 0.01 eV per atom on average in the coupling's effect on the formation energy.", "The hull is built from a list of measured and predicted phases of these elements, in the same method. Most of those were relaxed by a learned potential and then loosely by DFT, which in a few left the potential's cell as it was.", "In our tests the cohesive energies of 22 transition metals missed by 0.4 eV per atom on average, and a compound carries its elements' errors in proportion.", "The states at the Fermi level are averaged over about 0.1 eV.", "A label such as Ir1 counts that element's sites, in the structure's order.", "The formation energy is relative to fcc Ca, fcc Ir and diamond Si.", "Our list of phases has no other structure of this formula, so none was compared."], "values": {"formation_energy_eV_per_atom": -0.864, "energy_above_hull_meV_per_atom": 96, "cohesive_energy_eV_per_atom": 6.18, "band_gap_eV": 0.0, "states_at_fermi_level_per_eV_per_atom": 0.4, "unenhanced_sommerfeld_coefficient_mJ_per_K2_per_mol_of_atoms": 0.94, "density_g_per_cm3": 10.08, "volume_Å3_per_atom": 17.27, "magnetic_order": "none", "formation_energy_with_spin_orbit_eV_per_atom": -0.84, "band_gap_with_spin_orbit_eV": 0.0, "states_at_fermi_level_with_spin_orbit_per_eV_per_atom": 0.4, "dimensions_of_bonding": 3, "is_polar": false, "nearest_neighbours_Å": {"Ir–Si": 2.36, "Ca–Si": 3.22}, "neighbours": {"Ca": "8 Si (4 at 3.22, 2 at 3.32 and 2 at 3.76 Å), 10 Ir (2 at 3.29, 4 at 3.30 and 4 at 3.31 Å) and 1 Ca at 3.43 Å", "Ir1": "4 Si at 2.37 Å, 4 Ir at 2.82 Å and 4 Ca at 3.29 Å", "Ir2": "4 Si at 2.44 Å, 4 Ir (2 at 2.81 and 2 at 2.82 Å) and 4 Ca at 3.30 Å", "Ir3": "4 Si at 2.36 Å, 2 Ir at 2.81 Å and 4 Ca at 3.31 Å", "Si": "5 Ir (2 at 2.36, 1 at 2.37 and 2 at 2.44 Å), 5 Si at 3.12 to 3.78 Å and 4 Ca (2 at 3.22, 1 at 3.32 and 1 at 3.76 Å)"}, "lowest_mixture_of_other_formulas": [{"formula": "CaIr2Si2", "space_group": "I4/mmm", "share_of_atoms": 0.606, "formation_energy_eV_per_atom": -1.022, "structure_is_by_analogy": true}, {"formula": "Ca5Ir19Si12", "space_group": "P-62m", "share_of_atoms": 0.364, "formation_energy_eV_per_atom": -0.89, "structure_is_by_analogy": true}, {"formula": "CaIr2", "space_group": "P6_3/mmc", "share_of_atoms": 0.03, "formation_energy_eV_per_atom": -0.545, "structure_is_by_analogy": true}], "energy_above_that_mixture_meV_per_atom": 96}, "structure": {"cell": {"a": 5.624, "b": 9.756, "c": 13.852}, "sites": [["Ca", "8i", 0, 0, 0.3762], ["Ir", "4a", 0, 0, 0], ["Ir", "8e", 0.25, 0.25, 0], ["Ir", "8f", 0.25, 0.25, 0.25], ["Si", "16m", 0, 0.1601, 0.1291]], "relaxed_in": "r²SCAN", "before_relaxation": {"source": "a calculated one from the Alexandria database", "space_group": "Fmmm", "cell": {"a": 5.669, "b": 9.812, "c": 13.934}, "sites": [["Ca", "8i", 0, 0, 0.3765], ["Ir", "4a", 0, 0, 0], ["Ir", "8e", 0.25, 0.25, 0], ["Ir", "8f", 0.25, 0.25, 0.25], ["Si", "16m", 0, 0.1584, 0.1298]]}}, "notes_on_the_results": {"notes": ["No lower state came from starting with parallel spins."]}, "run_times": {"relaxation_and_ground_state": ["The learned potential PET-MAD, first guess at the structure, which DFT may not use (11 atoms): 12 s on 4 vCPUs (AMD EPYC).", "Our DFT code, r²SCAN single point, 5 runs (11 atoms): from 10 s (4×4×4 k-mesh, spin-polarised) to 35 s (480 k-points) on 4 vCPUs, summing to 90 s.", "Our DFT code, r²SCAN relaxation, 2 runs (11 atoms): 7 s (240 k-points, 6 steps) and 11 s (480 k-points, 4 steps) on 16 vCPUs (AMD EPYC).", "Our DFT code, r²SCAN single point with band energies (11 atoms, 240 k-points, bands at 195 k-points): 9 s on 16 vCPUs (AMD EPYC).", "Our DFT code, r²SCAN single point with density of states (11 atoms, 5×5×5 k-mesh, 10×10×10 k-mesh for the density of states): 10 s on 16 vCPUs (AMD EPYC).", "Our DFT code, r²SCAN+SOC single point with density of states (11 atoms, 5×5×5 k-mesh, 10×10×10 k-mesh for the density of states): 26 s on 16 vCPUs (AMD EPYC).", "Together these used 24 vCPU-minutes."]}}